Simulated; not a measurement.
{"formula": "CuSeO3", "space_group": "Pnma", "property": "band gap and magnetic moments under pressure", "method": {"name": "r²SCAN, from cells of slightly less and more volume with the shape and atoms relaxed, at 0 K", "program": "dft", "known_error": "In our tests of r²SCAN on nine mostly stiff crystals without moments, the gap's dE/d ln V was on average 1.0 eV from the measured one and its dE/dP 7 meV per GPa, though a soft crystal's error per GPa can be many times that, and those tests say nothing of a magnet's slopes."}, "notes": ["The remaining notes are on the crystal's structure and ground state.", "A real form can lie above another if it is made at high pressure or temperature. DFT can also misrank two forms, as r²SCAN puts rutile above anatase, and hcp Co above bcc.", "r²SCAN binds monovalent Cu in oxides too weakly against divalent Cu and the metal, by about 0.1 eV for each Cu atom in our test against measurement. So it makes Cu₂O unstable against CuO and Cu, though the real one is stable.", "r²SCAN can choose the wrong magnetic order, or give one to a crystal that really has none."], "caution": "The crystal's structure or ground state is in some doubt; see the notes after the results.", "values": {"gap_slope_with_pressure_meV_per_GPa": 21.2, "gap_slope_with_log_volume_eV": -1.11, "least_direct_gap_slope_with_log_volume_eV": 2.53, "log_moment_slope_with_log_volume": 0.06, "hydrostatic_bulk_modulus_GPa": 52.4}, "structure": {"cell": {"a": 6.073, "b": 7.24, "c": 5.356}, "sites": [["Cu", "4a", 0, 0, 0], ["Se", "4c", 0.0453, 0.25, 0.4937], ["O", "4c", 0.068, 0.25, 0.1664], ["O", "8d", 0.2056, 0.0685, 0.5846]], "relaxed_in": "r²SCAN", "starting_structure": "a calculated one from the Materials Project"}, "ground_state": {"method": "r²SCAN", "program": "dft", "energy_above_hull_meV_per_atom": 16, "band_gap_eV": 1.08, "magnetic_order": "ferromagnetic"}, "notes_on_the_results": {"notes": ["With 2% less and more volume (steps of 0.02 in ln V), and the shape and atoms relaxed, in the same magnetic order, the pressure changes by +1.17 and −0.93 GPa, which is a bulk modulus of 52.4 GPa. Each 1% of volume changes a by 0.48%, b by 0.04% and c by 0.48%.", "The r²SCAN gap changes by +24 meV when squeezed and by −20 meV when stretched, so dE/d ln V is −1.11 eV and dE/dP is 21.2 meV per GPa.", "The least direct gap changes by −49 meV when squeezed and by +52 meV when stretched, so its dE/d ln V is 2.53 eV and its dE/dP is −48.3 meV per GPa.", "The integral of the spin density's size, which is 0.21 μB per atom, changes by −0.12% when squeezed and by +0.11% when stretched, so d ln m/d ln V is 0.06. The net moment doesn't change.", "The remaining notes are on the crystal's structure and ground state.", "The crystal lies 16 meV per atom above another structure of this formula, one from the Materials Project in space group Pbca.", "Without a U, the gap in r²SCAN of a compound with moments on an open d shell can be several times too narrow."]}, "run_times": {"this_property": ["r²SCAN relaxation in a fixed cell, 6 runs (20 atoms, 160 k-points, spin-polarised): from 21 s (2 steps) to 38 s (5 steps) on 16 vCPUs (AMD EPYC), summing to 3.0 min.", "r²SCAN single point with band energies, 3 runs (20 atoms, 160 k-points, spin-polarised): from 17 s to 19 s (both of those: bands at 51 k-points) on 16 vCPUs (AMD EPYC), summing to 55 s.", "Together these used 63 vCPU-minutes."]}}